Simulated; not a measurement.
{"formula": "ScTaCo2Sb2", "space_group": "Pmn2_1", "property": "infrared spectrum", "method": {"name": "r²SCAN, from the harmonic vibrations at Γ and the Born charges", "program": "dft", "known_error": "In our tests of r²SCAN on 200 measured infrared and Raman lines of 41 crystals, half of the frequencies were within 1.6% and nine in ten within 7%, soft ones worst, but no intensity was compared with a measurement."}, "notes": ["By symmetry, the optical modes are 6A2, seen in Raman spectra alone; and 11A1 + 5B1 + 11B2, seen in both Raman and infrared spectra.", "Only a few kinds of bond are examined in naming a mode's motion, so it may also stretch others.", "The lines are at their harmonic, transverse frequencies. Stability away from Γ wasn't calculated. Intensities are areas, averaged over directions and for a mole of the formula as it's written. A relative one has the largest as 100, and is null where symmetry forbids the line. Brackets give the direction of the field that is absorbed. Only the main shares of the kinetic energy are given.", "The values leave out spin–orbit coupling.", "The remaining notes are on the crystal's structure and ground state.", "r²SCAN puts the magnetic metals Cr, Fe and Co too low in energy beside many of their compounds, so one that has been made can seem unstable, most of all where that element is among its competing phases."], "caution": "The crystal's structure or ground state is in some doubt; see the notes after the results.", "structure": {"cell": {"a": 4.22, "b": 8.455, "c": 5.975}, "sites": [["Sc", "2a", 0, 0.1231, 0], ["Ta", "2a", 0, 0.6246, 0.0157], ["Co", "2a", 0, 0.3862, 0.2725], ["Co", "2a", 0, 0.8601, 0.2434], ["Sb", "2a", 0, 0.1241, 0.4999], ["Sb", "2a", 0, 0.6277, 0.5176]], "relaxed_in": "r²SCAN", "starting_structure": "a calculated one from the Open Quantum Materials Database"}, "values": {"infrared_active_lines": 27, "strongest_line_cm-1": 256, "its_intensity_km_per_mol": 789, "total_intensity_km_per_mol": 3243, "highest_polar_longitudinal_frequency_cm-1": 310, "lines": [{"frequency_cm-1": 95, "symmetry": "B2 (∥ b)", "relative_intensity": 0, "raman_active": true, "kinetic_energy": "Sb 46%, Ta 38%"}, {"frequency_cm-1": 100, "symmetry": "A1 (∥ c)", "relative_intensity": 0, "raman_active": true, "kinetic_energy": "Sb 55%, Ta 26%"}, {"frequency_cm-1": 106, "symmetry": "A2", "relative_intensity": null, "raman_active": true, "kinetic_energy": "Ta 54%, Sb 40%"}, {"frequency_cm-1": 106, "symmetry": "B2 (∥ b)", "relative_intensity": 0, "raman_active": true, "kinetic_energy": "Sb 59%, Ta 23%, Sc 17%"}, {"frequency_cm-1": 113, "symmetry": "A1 (∥ c)", "relative_intensity": 0, "raman_active": true, "kinetic_energy": "Sb 56%, Ta 33%"}, {"frequency_cm-1": 128, "symmetry": "B1 (∥ a)", "relative_intensity": 0, "raman_active": true, "kinetic_energy": "Sb 46%, Co 26%, Ta 21%"}, {"frequency_cm-1": 128, "symmetry": "A2", "relative_intensity": null, "raman_active": true, "kinetic_energy": "Sb 60%, Co 28%"}, {"frequency_cm-1": 152, "symmetry": "B1 (∥ a)", "relative_intensity": 0, "raman_active": true, "kinetic_energy": "Sb 55%, Ta 40%"}, {"frequency_cm-1": 158, "symmetry": "A1 (∥ c)", "relative_intensity": 0, "raman_active": true, "kinetic_energy": "Ta 46%, Sb 34%"}, {"frequency_cm-1": 160, "symmetry": "A2", "relative_intensity": null, "raman_active": true, "kinetic_energy": "Sb 55%, Ta 32%"}, {"frequency_cm-1": 161, "symmetry": "B2 (∥ b)", "relative_intensity": 0, "raman_active": true, "kinetic_energy": "Sb 72%, Ta 20%"}, {"frequency_cm-1": 165, "symmetry": "A1 (∥ c)", "relative_intensity": 1, "raman_active": true, "kinetic_energy": "Sb 78%, Co 19%"}, {"frequency_cm-1": 174, "symmetry": "B2 (∥ b)", "relative_intensity": 0, "raman_active": true, "kinetic_energy": "Sb 54%, Ta 41%"}, {"frequency_cm-1": 183, "symmetry": "A1 (∥ c)", "relative_intensity": 0, "raman_active": true, "kinetic_energy": "Sb 54%, Ta 40%"}, {"frequency_cm-1": 194, "symmetry": "B2 (∥ b)", "relative_intensity": 3, "raman_active": true, "kinetic_energy": "Sb 49%, Co 26%, Ta 22%"}, {"frequency_cm-1": 213, "symmetry": "A2", "relative_intensity": null, "raman_active": true, "kinetic_energy": "Co 81%, Sc 18%", "motion": "stretches Co–Sb"}, {"frequency_cm-1": 222, "symmetry": "B2 (∥ b)", "relative_intensity": 19, "raman_active": true, "kinetic_energy": "Co 47%, Sb 22%, Ta 18%", "motion": "stretches Co–Sb"}, {"frequency_cm-1": 225, "symmetry": "A1 (∥ c)", "relative_intensity": 0, "raman_active": true, "kinetic_energy": "Co 83%", "motion": "stretches Co–Sb"}, {"frequency_cm-1": 227, "symmetry": "B1 (∥ a)", "relative_intensity": 3, "raman_active": true, "kinetic_energy": "Co 49%, Sb 31%, Sc 16%", "motion": "stretches Co–Sb"}, {"frequency_cm-1": 230, "symmetry": "A2", "relative_intensity": null, "raman_active": true, "kinetic_energy": "Co 60%, Sb 27%", "motion": "stretches Co–Sb"}, {"frequency_cm-1": 235, "symmetry": "A1 (∥ c)", "relative_intensity": 30, "raman_active": true, "kinetic_energy": "Co 69%, Sb 24%", "motion": "stretches Co–Sb"}, {"frequency_cm-1": 238, "symmetry": "B1 (∥ a)", "relative_intensity": 74, "raman_active": true, "kinetic_energy": "Co 65%, Sb 24%", "motion": "stretches Co–Sb"}, {"frequency_cm-1": 243, "symmetry": "B2 (∥ b)", "relative_intensity": 2, "raman_active": true, "kinetic_energy": "Co 66%, Sc 17%, Sb 16%", "motion": "stretches Co–Sb"}, {"frequency_cm-1": 245, "symmetry": "A1 (∥ c)", "relative_intensity": 43, "raman_active": true, "kinetic_energy": "Co 57%, Sb 17%", "motion": "stretches Co–Sb"}, {"frequency_cm-1": 253, "symmetry": "A1 (∥ c)", "relative_intensity": 18, "raman_active": true, "kinetic_energy": "Co 47%, Sc 37%", "motion": "stretches Co–Sb"}, {"frequency_cm-1": 256, "symmetry": "B2 (∥ b)", "relative_intensity": 100, "raman_active": true, "kinetic_energy": "Co 54%, Sc 42%"}, {"frequency_cm-1": 264, "symmetry": "A1 (∥ c)", "relative_intensity": 40, "raman_active": true, "kinetic_energy": "Sc 73%"}, {"frequency_cm-1": 265, "symmetry": "B1 (∥ a)", "relative_intensity": 59, "raman_active": true, "kinetic_energy": "Sc 59%, Co 38%"}, {"frequency_cm-1": 268, "symmetry": "A2", "relative_intensity": null, "raman_active": true, "kinetic_energy": "Sc 60%, Co 24%, Sb 17%"}, {"frequency_cm-1": 270, "symmetry": "B2 (∥ b)", "relative_intensity": 1, "raman_active": true, "kinetic_energy": "Co 58%, Sc 29%"}, {"frequency_cm-1": 278, "symmetry": "B2 (∥ b)", "relative_intensity": 4, "raman_active": true, "kinetic_energy": "Co 48%, Sc 37%"}, {"frequency_cm-1": 283, "symmetry": "A1 (∥ c)", "relative_intensity": 4, "raman_active": true, "kinetic_energy": "Co 63%, Sc 24%", "motion": "stretches Co–Sb"}, {"frequency_cm-1": 290, "symmetry": "B2 (∥ b)", "relative_intensity": 6, "raman_active": true, "kinetic_energy": "Co 62%, Sc 22%", "motion": "stretches Co–Sb"}]}, "ground_state": {"method": "r²SCAN", "program": "dft", "energy_above_hull_meV_per_atom": 10, "magnetic_order": "none"}, "notes_on_the_results": {"notes": ["The Born charges, as means over directions and each element's atoms, are 2.53 for Sc, 3.37 for Ta, −4.94 for Co and 1.99 for Sb. A line's dipole needn't follow from the mean Born charges, since their principal values run from 1.67 to 2.44 for Sb.", "The remaining notes are on the crystal's structure and ground state.", "The crystal lies 10 meV per atom above another structure of this formula, one from our own calculations in space group I-42d.", "Without spin–orbit coupling, a narrow gap in r²SCAN of a compound of Sb, Te, Hg or Tl can be too wide as well as too narrow."]}, "run_times": {"this_property": ["r²SCAN DFPT Γ-point phonons, permittivity and Born charges with their ground state (12 atoms, 108 k-points, further k-points of its own for the field's response): 86 s on 16 vCPUs (AMD EPYC)."]}}